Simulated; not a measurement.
{"series": "Selective deposition: SiMe₂(NMe₂)₂ [bis(dimethylamino)dimethylsilane] on each surface", "what_changes": "the surface", "about": "These values are gathered from the members' own records, and the series may have further members that aren't given here. A pair of members is compared in the methods that have both. The methods disagree on it if two put it in opposite orders, each by more than any stated margin, and it's otherwise too close to tell if one is within that margin. Signs are counted likewise. A percentage is null where the mean size is within the margin. Agreement between methods doesn't show that they're right.", "quantities": [{"quantity": "the whole molecule's adsorption energy, in eV", "methods_and_checks": ["Plane-wave PAW DFT on slabs in the DFT code. Learned potentials proposed the structures, r²SCAN+rVV10 converged them, and any other method is a single point on those. Energies have no zero-point terms. The fastest of the searched reactions is taken for each member, by transition-state theory at 250 °C and 10 Pa, so its sort can change along the series. No rate can exceed the gas's collisions with a site. A star marks what is bound to the surface, and an amorphous face is one small patch, whose sites may not be typical. A product can fall back until its by-product leaves, or until a further step uses it up, which is assumed to take a second. An H atom that splits off an arriving molecule on a metal is assumed not to return. This method's transition states missed our check against measurements: r²SCAN+rVV10 put 18 of 19, mostly of small molecules on silicon and metals, lower against the gas than experiments do, and was off by 0.38 eV on average (76% of their mean size, or 3.7 decades in a rate at 250 °C), and rev-vdW-DF2 by 0.30 eV (59%). A second check judged r²SCAN+rVV10's mean errors by pass marks that we fixed beforehand. Its measurements are mostly of small molecules, and its desorptions mostly of weakly bound ones, near 200 K. The 55 free-energy barriers to desorption from metals were 22% off, mostly too high, which passes, but is no better than guessing one value for all (rev-vdW-DF2 was 30% off, mostly too low, and misses). Without Au and Ag r²SCAN+rVV10's error is 32%, which would miss. The 31 on bare oxides and graphite were 18% off, which passes (rev-vdW-DF2 was 29% off, and misses). The 20 prefactors of desorption were 1.5 decades off, mostly too high, which only just passes, but is no better than guessing one value for all. The 16 free-energy barriers to a first reaction on metals were 26% off, mostly too low, which misses (rev-vdW-DF2 was 26% off, mostly too low, and misses). The 14 free-energy barriers to a layer's decomposition on metals were 51% off, mostly too high, which misses, and is no better than guessing one value for all (rev-vdW-DF2 was 50% off, and misses). The worst was four times too high, in a perfect layer that left its fragments no free site, and 3 more layers gave no value. The 10 chances that a precursor reacts at a collision were 4.2 decades off, too high in 8, which misses, and is no better than guessing one value for all (rev-vdW-DF2 was 4.0 decades off, too high in 8, and misses). About half of those references are our estimates from the dose that saturates a face, whereas the calculation is for its best site. The 12 chances that H₂ or CH₄ reacts at a collision with a metal were 1.6 decades off, too high in 12, which passes (rev-vdW-DF2 was 1.0 decades off, too high in 10, and passes). The 43 full layers' densities were 27% off, which misses. On metals the outcome was right for 42 of 43 molecules that react on heating, and 18 of 27 that leave whole, which misses. Another 5 of its slowest cases hadn't ended. No rate was checked for a precursor of Mo, Ru or Hf, on a native oxide, or for any precursor on a layer. These are calculated steps on ideal slabs, and no forecast of whether or where a film grows, even where the methods agree. A rule that we built on such steps called 22 of 50 published cases of selective deposition rightly (44%), where always saying “no selectivity” gets 25."], "members": [{"member": "AlN(0001), with NH₂ on three in four of the top Al atoms and NH₃ on the rest", "r²SCAN+rVV10": -0.61, "rev-vdW-DF2": -0.52, "optB88-vdW": -0.76, "HSE06-D3(BJ)": -0.6, "ωB97M-V": -0.68}, {"member": "Cu₂O(100) with 5.6 bridging OH per nm² (a model of copper's native oxide)", "r²SCAN+rVV10": -1.06, "rev-vdW-DF2": -0.87, "HSE06-D3(BJ)": -1.1}, {"member": "TiN(111), with a full layer of O in the places of the next N, and H on one O in three", "note": "Our oxidised TiN ends in a closed, ordered layer, in which each O is bonded to three Ti, with no terminal OH or open Ti. In r²SCAN+rVV10 at 250 °C, eight inhibitors reacted 3 to 26 decades more slowly on it than on our amorphous TiO₂, so a real, disordered oxide on TiN may be far more reactive.", "r²SCAN+rVV10": -1.2, "rev-vdW-DF2": -1.08, "optB88-vdW": -1.32}, {"member": "a disordered RuO₂ layer on Ru(0001), with 3.8 OH per nm² (a model of ruthenium's native oxide)", "note": "The face has rearranged under the bound molecule, in that 1 of its Ru–O bonds parted. The binding includes that, and no barrier to it was searched for. In r²SCAN+rVV10 the sizes of the face's moments grow by 4 μB in all under the bound molecule, and the binding includes that change.", "r²SCAN+rVV10": -2.01, "rev-vdW-DF2": -1.44, "optB88-vdW": -1.67}, {"member": "amorphous Al₂O₃ with 7.2 OH per nm²", "r²SCAN+rVV10": -1.41, "rev-vdW-DF2": -1.26, "optB88-vdW": -1.57, "HSE06-D3(BJ)": -1.4, "ωB97M-V": -1.52}, {"member": "amorphous HfO₂ with 6.7 OH per nm²", "r²SCAN+rVV10": -1.23, "rev-vdW-DF2": -0.95, "optB88-vdW": -1.27, "HSE06-D3(BJ)": -1.35, "ωB97M-V": -1.39}, {"member": "amorphous MoO₃ with 4.1 OH per nm² (a model of molybdenum's native oxide)", "note": "In r²SCAN+rVV10 both the bound molecule and the face have gained spin, so an electron has probably moved between them, and the binding includes that. The bound molecule is an ion, with a Bader charge of +1.0 e and no bond to the face. D3's coefficients for Mo switch near these structures, by a step of about 0.17 eV for each such atom, so HSE06-D3(BJ)'s values are less sure.", "r²SCAN+rVV10": -1.33, "rev-vdW-DF2": -1.08, "optB88-vdW": -1.41, "HSE06-D3(BJ)": -1.41}, {"member": "amorphous SiO₂ with 4.1 OH per nm²", "r²SCAN+rVV10": -1.3, "rev-vdW-DF2": -1.23, "optB88-vdW": -1.45, "HSE06-D3(BJ)": -1.28, "ωB97M-V": -1.21}, {"member": "amorphous Si₃N₄ with 4.3 NH₂ and 4.3 NH per nm²", "r²SCAN+rVV10": -0.75, "rev-vdW-DF2": -0.66, "optB88-vdW": -0.92, "HSE06-D3(BJ)": -0.81, "ωB97M-V": -0.87}, {"member": "amorphous Ta₂O₅ with 4.7 OH per nm²", "r²SCAN+rVV10": -1.42, "rev-vdW-DF2": -1.24, "optB88-vdW": -1.51, "HSE06-D3(BJ)": -1.48, "ωB97M-V": -1.32}, {"member": "amorphous TiO₂ with 4.1 OH per nm²", "r²SCAN+rVV10": -1.38, "rev-vdW-DF2": -1.15, "optB88-vdW": -1.41, "HSE06-D3(BJ)": -1.32, "ωB97M-V": -1.38}, {"member": "amorphous WO₃ with 4.1 OH per nm² (a model of tungsten's native oxide)", "note": "D3's coefficients for W switch near these structures, by a step of about 0.13 eV for each such atom, so HSE06-D3(BJ)'s values are less sure.", "r²SCAN+rVV10": -1.28, "rev-vdW-DF2": -1.08, "optB88-vdW": -1.4, "HSE06-D3(BJ)": -0.99, "ωB97M-V": -1.29}, {"member": "bare C54-TiSi₂(001)", "r²SCAN+rVV10": -1.28, "rev-vdW-DF2": -1.21, "optB88-vdW": -1.32}, {"member": "bare Co(0001)", "note": "The bound molecule comes within 2.8 Å of its periodic image, so its energy includes that contact.", "r²SCAN+rVV10": -1.42, "rev-vdW-DF2": -1.1, "optB88-vdW": -1.23}, {"member": "bare Cu(111)", "r²SCAN+rVV10": -1.16, "rev-vdW-DF2": -0.77, "optB88-vdW": -0.94}, {"member": "bare Mo(110)", "note": "The bound molecule comes within 3.0 Å of its periodic image, so its energy includes that contact.", "r²SCAN+rVV10": -1.84, "rev-vdW-DF2": -1.55, "optB88-vdW": -1.46}, {"member": "bare Pt(111)", "r²SCAN+rVV10": -2.08, "rev-vdW-DF2": -1.58, "optB88-vdW": -1.67}, {"member": "bare Ru(0001)", "r²SCAN+rVV10": -2.08, "rev-vdW-DF2": -1.63, "optB88-vdW": -1.66}, {"member": "bare TiN(100)", "r²SCAN+rVV10": -1.43, "rev-vdW-DF2": -1.17, "optB88-vdW": -1.4}, {"member": "bare W(110)", "r²SCAN+rVV10": -1.95, "rev-vdW-DF2": -1.6, "optB88-vdW": -1.61}, {"member": "hydroxylated monoclinic ZrO₂(-111), with 4.5 bridging OH per nm²", "note": "The face has rearranged under the bound molecule, in that 1 of its Zr–O bonds parted. The binding includes that, and no barrier to it was searched for.", "r²SCAN+rVV10": -1.58, "rev-vdW-DF2": -1.29, "optB88-vdW": -1.58, "HSE06-D3(BJ)": -1.77, "ωB97M-V": -1.74}, {"member": "methylated amorphous SiO₂ (a model of SiOCH), with 2.8 Si–CH₃ and 1.4 OH per nm²", "r²SCAN+rVV10": -0.92, "rev-vdW-DF2": -0.86, "optB88-vdW": -1.1, "HSE06-D3(BJ)": -0.95, "ωB97M-V": -0.9}, {"member": "wurtzite CoO(0001) with 5.7 bridging OH per nm² (a model of cobalt's native oxide)", "note": "The face has rearranged under the bound molecule, in that 2 of its Co–O bonds parted. The binding includes that, and no barrier to it was searched for. On the cobalt oxide, rev-vdW-DF2 and optB88-vdW nearly close the slab's gap (to 0.1 and 0.2 eV, against 0.9 in r²SCAN+rVV10 and 2.6 in HSE06-D3(BJ)), so their values there deserve less trust. For two layers' loss by heat they put the products 0.4 to 1.1 eV (18 to 36%) below r²SCAN+rVV10's, where HSE06-D3(BJ) put them 0.3 eV above.", "r²SCAN+rVV10": -1.12, "rev-vdW-DF2": -0.71, "optB88-vdW": -0.97, "HSE06-D3(BJ)": -0.97}, {"member": "β-Si₃N₄(0001) with 6.0 OH and 6.0 NH per nm²", "r²SCAN+rVV10": -0.99, "rev-vdW-DF2": -0.92, "optB88-vdW": -1.14, "HSE06-D3(BJ)": -1.01, "ωB97M-V": -0.95}]}, {"quantity": "the energy of the fastest reaction's top, from the reactants, in eV", "methods_and_checks": ["Plane-wave PAW DFT on slabs in the DFT code. Learned potentials proposed the structures, r²SCAN+rVV10 converged them, and any other method is a single point on those. Energies have no zero-point terms. The fastest of the searched reactions is taken for each member, by transition-state theory at 250 °C and 10 Pa, so its sort can change along the series. No rate can exceed the gas's collisions with a site. A star marks what is bound to the surface, and an amorphous face is one small patch, whose sites may not be typical. A product can fall back until its by-product leaves, or until a further step uses it up, which is assumed to take a second. An H atom that splits off an arriving molecule on a metal is assumed not to return. This method's transition states missed our check against measurements: r²SCAN+rVV10 put 18 of 19, mostly of small molecules on silicon and metals, lower against the gas than experiments do, and was off by 0.38 eV on average (76% of their mean size, or 3.7 decades in a rate at 250 °C), and rev-vdW-DF2 by 0.30 eV (59%). A second check judged r²SCAN+rVV10's mean errors by pass marks that we fixed beforehand. Its measurements are mostly of small molecules, and its desorptions mostly of weakly bound ones, near 200 K. The 55 free-energy barriers to desorption from metals were 22% off, mostly too high, which passes, but is no better than guessing one value for all (rev-vdW-DF2 was 30% off, mostly too low, and misses). Without Au and Ag r²SCAN+rVV10's error is 32%, which would miss. The 31 on bare oxides and graphite were 18% off, which passes (rev-vdW-DF2 was 29% off, and misses). The 20 prefactors of desorption were 1.5 decades off, mostly too high, which only just passes, but is no better than guessing one value for all. The 16 free-energy barriers to a first reaction on metals were 26% off, mostly too low, which misses (rev-vdW-DF2 was 26% off, mostly too low, and misses). The 14 free-energy barriers to a layer's decomposition on metals were 51% off, mostly too high, which misses, and is no better than guessing one value for all (rev-vdW-DF2 was 50% off, and misses). The worst was four times too high, in a perfect layer that left its fragments no free site, and 3 more layers gave no value. The 10 chances that a precursor reacts at a collision were 4.2 decades off, too high in 8, which misses, and is no better than guessing one value for all (rev-vdW-DF2 was 4.0 decades off, too high in 8, and misses). About half of those references are our estimates from the dose that saturates a face, whereas the calculation is for its best site. The 12 chances that H₂ or CH₄ reacts at a collision with a metal were 1.6 decades off, too high in 12, which passes (rev-vdW-DF2 was 1.0 decades off, too high in 10, and passes). The 43 full layers' densities were 27% off, which misses. On metals the outcome was right for 42 of 43 molecules that react on heating, and 18 of 27 that leave whole, which misses. Another 5 of its slowest cases hadn't ended. No rate was checked for a precursor of Mo, Ru or Hf, on a native oxide, or for any precursor on a layer. These are calculated steps on ideal slabs, and no forecast of whether or where a film grows, even where the methods agree. A rule that we built on such steps called 22 of 50 published cases of selective deposition rightly (44%), where always saying “no selectivity” gets 25."], "members": [{"member": "AlN(0001), with NH₂ on three in four of the top Al atoms and NH₃ on the rest", "note": "N–H* + SiMe₂(NMe₂)₂ → N–SiMe₂(NMe₂)* + HNMe₂.", "r²SCAN+rVV10": 1.88, "rev-vdW-DF2": 1.95, "optB88-vdW": 1.73, "HSE06-D3(BJ)": 1.98, "ωB97M-V": 1.86}, {"member": "Cu₂O(100) with 5.6 bridging OH per nm² (a model of copper's native oxide)", "note": "O–H* + SiMe₂(NMe₂)₂ → O–SiMe₂(NMe₂)* + HNMe₂.", "r²SCAN+rVV10": -0.23, "rev-vdW-DF2": -0.03, "optB88-vdW": -0.26, "HSE06-D3(BJ)": -0.11}, {"member": "TiN(111), with a full layer of O in the places of the next N, and H on one O in three", "note": "SiMe₂(NMe₂)₂ → SiC₆H₁₈N₂(H)*, with what it took from the face in brackets. A path with no barrier was found. Our oxidised TiN ends in a closed, ordered layer, in which each O is bonded to three Ti, with no terminal OH or open Ti. In r²SCAN+rVV10 at 250 °C, eight inhibitors reacted 3 to 26 decades more slowly on it than on our amorphous TiO₂, so a real, disordered oxide on TiN may be far more reactive."}, {"member": "a disordered RuO₂ layer on Ru(0001), with 3.8 OH per nm² (a model of ruthenium's native oxide)", "note": "O–H* + SiMe₂(NMe₂)₂ → O–SiMe₂(NMe₂)* + HNMe₂. The face has rearranged under the bound molecule, in that 1 of its Ru–O bonds parted. The binding includes that, and no barrier to it was searched for. In r²SCAN+rVV10 the sizes of the face's moments grow by 4 μB in all under the bound molecule, and the binding includes that change.", "rev-vdW-DF2": -0.72, "optB88-vdW": -1.09}, {"member": "amorphous Al₂O₃ with 7.2 OH per nm²", "note": "O–H* + SiMe₂(NMe₂)₂ → O–SiMe₂(NMe₂)* + HNMe₂.", "r²SCAN+rVV10": -0.55, "rev-vdW-DF2": -0.45, "optB88-vdW": -0.68, "HSE06-D3(BJ)": -0.42, "ωB97M-V": -0.51}, {"member": "amorphous HfO₂ with 6.7 OH per nm²", "note": "O–H* + SiMe₂(NMe₂)₂ → O–SiMe₂(NMe₂)* + HNMe₂.", "r²SCAN+rVV10": -0.57, "rev-vdW-DF2": -0.39, "optB88-vdW": -0.61, "HSE06-D3(BJ)": -0.54, "ωB97M-V": -0.57}, {"member": "amorphous MoO₃ with 4.1 OH per nm² (a model of molybdenum's native oxide)", "note": "SiMe₂(NMe₂)₂ → SiC₆H₁₈N₂(H)*, with what it took from the face in brackets. A path with no barrier was found. In r²SCAN+rVV10 both the bound molecule and the face have gained spin, so an electron has probably moved between them, and the binding includes that. The bound molecule is an ion, with a Bader charge of +1.0 e and no bond to the face. D3's coefficients for Mo switch near these structures, by a step of about 0.17 eV for each such atom, so HSE06-D3(BJ)'s values are less sure."}, {"member": "amorphous SiO₂ with 4.1 OH per nm²", "note": "O–H* + SiMe₂(NMe₂)₂ → O–SiMe₂(NMe₂)* + HNMe₂.", "r²SCAN+rVV10": -0.8, "rev-vdW-DF2": -0.68, "optB88-vdW": -0.99, "HSE06-D3(BJ)": -0.69, "ωB97M-V": -0.86}, {"member": "amorphous Si₃N₄ with 4.3 NH₂ and 4.3 NH per nm²", "note": "N–H* + SiMe₂(NMe₂)₂ → N–SiMe₂(NMe₂)* + HNMe₂.", "r²SCAN+rVV10": 0.68, "rev-vdW-DF2": 0.72, "optB88-vdW": 0.5, "HSE06-D3(BJ)": 0.61, "ωB97M-V": 0.62}, {"member": "amorphous TiO₂ with 4.1 OH per nm²", "note": "O–H* + SiMe₂(NMe₂)₂ → O–SiMe₂(NMe₂)* + HNMe₂. Its saddle is very loose, or another motion's.", "r²SCAN+rVV10": -1.03, "rev-vdW-DF2": -0.82, "HSE06-D3(BJ)": -1.1}, {"member": "amorphous WO₃ with 4.1 OH per nm² (a model of tungsten's native oxide)", "note": "O–H* + SiMe₂(NMe₂)₂ → O–SiMe₂(NMe₂)* + HNMe₂, with further changes of bonds. Another proposed path, which might be lower, came to nothing in DFT. Its saddle is very loose, or another motion's. Bonds other than its own changed too, and the energies include that. D3's coefficients for W switch near these structures, by a step of about 0.13 eV for each such atom, so HSE06-D3(BJ)'s values are less sure.", "r²SCAN+rVV10": -1.32, "rev-vdW-DF2": -1.15, "optB88-vdW": -1.44, "HSE06-D3(BJ)": -1.42}, {"member": "bare C54-TiSi₂(001)", "note": "SiMe₂(NMe₂)₂ → SiMe₂(NMe₂)* + NMe₂*, with further changes of bonds. Another proposed path, which might be lower, came to nothing in DFT. Bonds other than its own changed too, and the energies include that. ", "r²SCAN+rVV10": -0.81, "rev-vdW-DF2": -0.86, "optB88-vdW": -0.9}, {"member": "bare Co(0001)", "note": "SiMe₂(NMe₂)₂ → C₆H₁₇N₂Si* + H*, by C–H scission. The bound molecule comes within 2.8 Å of its periodic image, so its energy includes that contact.", "r²SCAN+rVV10": -0.75, "rev-vdW-DF2": -0.52, "optB88-vdW": -0.53}, {"member": "bare Cu(111)", "note": "SiMe₂(NMe₂)₂ → C₆H₁₇N₂Si* + H*, by C–H scission.", "r²SCAN+rVV10": -0.06, "rev-vdW-DF2": 0.15, "optB88-vdW": 0.04}, {"member": "bare Mo(110)", "note": "SiMe₂(NMe₂)₂ → C₆H₁₇N₂Si* + H*, by C–H scission. The bound molecule comes within 3.0 Å of its periodic image, so its energy includes that contact.", "r²SCAN+rVV10": -1.53, "rev-vdW-DF2": -1.28, "optB88-vdW": -1.23}, {"member": "bare Pt(111)", "note": "SiMe₂(NMe₂)₂ → C₆H₁₇N₂Si* + H*, by C–H scission.", "r²SCAN+rVV10": -1.48, "rev-vdW-DF2": -0.93, "optB88-vdW": -0.9}, {"member": "bare Ru(0001)", "note": "SiMe₂(NMe₂)₂ → C₆H₁₇N₂Si* + H*, by C–H scission.", "r²SCAN+rVV10": -1.84, "rev-vdW-DF2": -1.37, "optB88-vdW": -1.27}, {"member": "bare TiN(100)", "note": "SiMe₂(NMe₂)₂ → SiMe₂(NMe₂)* + NMe₂*.", "r²SCAN+rVV10": -0.45, "rev-vdW-DF2": -0.18, "optB88-vdW": -0.37}, {"member": "bare W(110)", "note": "SiMe₂(NMe₂)₂ → C₆H₁₇N₂Si* + H*, by C–H scission.", "r²SCAN+rVV10": -1.74, "rev-vdW-DF2": -1.37, "optB88-vdW": -1.27}, {"member": "hydroxylated monoclinic ZrO₂(-111), with 4.5 bridging OH per nm²", "note": "O–H* + SiMe₂(NMe₂)₂ → O–SiMe₂(NMe₂)* + HNMe₂. The face has rearranged under the bound molecule, in that 1 of its Zr–O bonds parted. The binding includes that, and no barrier to it was searched for.", "r²SCAN+rVV10": -0.55, "rev-vdW-DF2": -0.43, "optB88-vdW": -0.7, "HSE06-D3(BJ)": -0.69, "ωB97M-V": -0.59}, {"member": "methylated amorphous SiO₂ (a model of SiOCH), with 2.8 Si–CH₃ and 1.4 OH per nm²", "note": "O–H* + SiMe₂(NMe₂)₂ → O–SiMe₂(NMe₂)* + HNMe₂.", "r²SCAN+rVV10": -0.36, "rev-vdW-DF2": -0.31, "optB88-vdW": -0.58, "HSE06-D3(BJ)": -0.35, "ωB97M-V": -0.42}, {"member": "wurtzite CoO(0001) with 5.7 bridging OH per nm² (a model of cobalt's native oxide)", "note": "SiMe₂(NMe₂)₂ → SiMe₂(NMe₂)* + NMe₂*. The face has rearranged under the bound molecule, in that 2 of its Co–O bonds parted. The binding includes that, and no barrier to it was searched for. On the cobalt oxide, rev-vdW-DF2 and optB88-vdW nearly close the slab's gap (to 0.1 and 0.2 eV, against 0.9 in r²SCAN+rVV10 and 2.6 in HSE06-D3(BJ)), so their values there deserve less trust. For two layers' loss by heat they put the products 0.4 to 1.1 eV (18 to 36%) below r²SCAN+rVV10's, where HSE06-D3(BJ) put them 0.3 eV above.", "r²SCAN+rVV10": -0.26, "rev-vdW-DF2": -0.02, "optB88-vdW": -0.26, "HSE06-D3(BJ)": -0.15}, {"member": "β-Si₃N₄(0001) with 6.0 OH and 6.0 NH per nm²", "note": "O–H* + SiMe₂(NMe₂)₂ → O–SiMe₂(NMe₂)* + HNMe₂. Another proposed path, which might be lower, came to nothing in DFT.", "r²SCAN+rVV10": -0.22, "rev-vdW-DF2": -0.11, "optB88-vdW": -0.36, "HSE06-D3(BJ)": -0.22, "ωB97M-V": -0.29}]}, {"quantity": "the fastest reaction's barrier from the bound molecule, in eV"}, {"quantity": "the fastest reaction's effective free-energy barrier G at 250 °C and 10 Pa, in eV, such that its rate for a site is (kT/h) exp(−G/kT)", "methods_and_checks": ["Plane-wave PAW DFT on slabs in the DFT code. Learned potentials proposed the structures, r²SCAN+rVV10 converged them, and any other method is a single point on those. Energies have no zero-point terms. The fastest of the searched reactions is taken for each member, by transition-state theory at 250 °C and 10 Pa, so its sort can change along the series. No rate can exceed the gas's collisions with a site. A star marks what is bound to the surface, and an amorphous face is one small patch, whose sites may not be typical. A product can fall back until its by-product leaves, or until a further step uses it up, which is assumed to take a second. An H atom that splits off an arriving molecule on a metal is assumed not to return. This method's transition states missed our check against measurements: r²SCAN+rVV10 put 18 of 19, mostly of small molecules on silicon and metals, lower against the gas than experiments do, and was off by 0.38 eV on average (76% of their mean size, or 3.7 decades in a rate at 250 °C), and rev-vdW-DF2 by 0.30 eV (59%). A second check judged r²SCAN+rVV10's mean errors by pass marks that we fixed beforehand. Its measurements are mostly of small molecules, and its desorptions mostly of weakly bound ones, near 200 K. The 55 free-energy barriers to desorption from metals were 22% off, mostly too high, which passes, but is no better than guessing one value for all (rev-vdW-DF2 was 30% off, mostly too low, and misses). Without Au and Ag r²SCAN+rVV10's error is 32%, which would miss. The 31 on bare oxides and graphite were 18% off, which passes (rev-vdW-DF2 was 29% off, and misses). The 20 prefactors of desorption were 1.5 decades off, mostly too high, which only just passes, but is no better than guessing one value for all. The 16 free-energy barriers to a first reaction on metals were 26% off, mostly too low, which misses (rev-vdW-DF2 was 26% off, mostly too low, and misses). The 14 free-energy barriers to a layer's decomposition on metals were 51% off, mostly too high, which misses, and is no better than guessing one value for all (rev-vdW-DF2 was 50% off, and misses). The worst was four times too high, in a perfect layer that left its fragments no free site, and 3 more layers gave no value. The 10 chances that a precursor reacts at a collision were 4.2 decades off, too high in 8, which misses, and is no better than guessing one value for all (rev-vdW-DF2 was 4.0 decades off, too high in 8, and misses). About half of those references are our estimates from the dose that saturates a face, whereas the calculation is for its best site. The 12 chances that H₂ or CH₄ reacts at a collision with a metal were 1.6 decades off, too high in 12, which passes (rev-vdW-DF2 was 1.0 decades off, too high in 10, and passes). The 43 full layers' densities were 27% off, which misses. On metals the outcome was right for 42 of 43 molecules that react on heating, and 18 of 27 that leave whole, which misses. Another 5 of its slowest cases hadn't ended. No rate was checked for a precursor of Mo, Ru or Hf, on a native oxide, or for any precursor on a layer. These are calculated steps on ideal slabs, and no forecast of whether or where a film grows, even where the methods agree. A rule that we built on such steps called 22 of 50 published cases of selective deposition rightly (44%), where always saying “no selectivity” gets 25."], "members": [{"member": "AlN(0001), with NH₂ on three in four of the top Al atoms and NH₃ on the rest", "note": "N–H* + SiMe₂(NMe₂)₂ → N–SiMe₂(NMe₂)* + HNMe₂. In r²SCAN+rVV10 that rate is 10^-24.0 s⁻¹.", "r²SCAN+rVV10": 3.84, "rev-vdW-DF2": 3.91, "optB88-vdW": 3.69, "HSE06-D3(BJ)": 3.94, "ωB97M-V": 3.82}, {"member": "Cu₂O(100) with 5.6 bridging OH per nm² (a model of copper's native oxide)", "note": "O–H* + SiMe₂(NMe₂)₂ → O–SiMe₂(NMe₂)* + HNMe₂. In r²SCAN+rVV10 that rate is 10^-1.9 s⁻¹.", "r²SCAN+rVV10": 1.55, "rev-vdW-DF2": 1.76, "optB88-vdW": 1.53, "HSE06-D3(BJ)": 1.68}, {"member": "TiN(111), with a full layer of O in the places of the next N, and H on one O in three", "note": "SiMe₂(NMe₂)₂ → SiC₆H₁₈N₂(H)*, with what it took from the face in brackets. A path with no barrier was found. No value is given, since a reaction is crossed far faster than any lasts, so that the rate would rest on what happens next. Our oxidised TiN ends in a closed, ordered layer, in which each O is bonded to three Ti, with no terminal OH or open Ti. In r²SCAN+rVV10 at 250 °C, eight inhibitors reacted 3 to 26 decades more slowly on it than on our amorphous TiO₂, so a real, disordered oxide on TiN may be far more reactive."}, {"member": "a disordered RuO₂ layer on Ru(0001), with 3.8 OH per nm² (a model of ruthenium's native oxide)", "note": "O–H* + SiMe₂(NMe₂)₂ → O–SiMe₂(NMe₂)* + HNMe₂. In r²SCAN+rVV10 that rate is 10^4.3 s⁻¹. The face has rearranged under the bound molecule, in that 1 of its Ru–O bonds parted. The binding includes that, and no barrier to it was searched for. In r²SCAN+rVV10 the sizes of the face's moments grow by 4 μB in all under the bound molecule, and the binding includes that change.", "r²SCAN+rVV10": 0.91, "optB88-vdW": 0.91}, {"member": "amorphous Al₂O₃ with 7.2 OH per nm²", "note": "O–H* + SiMe₂(NMe₂)₂ → O–SiMe₂(NMe₂)* + HNMe₂. In r²SCAN+rVV10 that rate is 10^-0.3 s⁻¹.", "r²SCAN+rVV10": 1.38, "rev-vdW-DF2": 1.47, "optB88-vdW": 1.25, "HSE06-D3(BJ)": 1.5, "ωB97M-V": 1.41}, {"member": "amorphous HfO₂ with 6.7 OH per nm²", "note": "O–H* + SiMe₂(NMe₂)₂ → O–SiMe₂(NMe₂)* + HNMe₂. In r²SCAN+rVV10 that rate is 10^-0.2 s⁻¹.", "r²SCAN+rVV10": 1.37, "rev-vdW-DF2": 1.55, "optB88-vdW": 1.33, "HSE06-D3(BJ)": 1.4, "ωB97M-V": 1.38}, {"member": "amorphous MoO₃ with 4.1 OH per nm² (a model of molybdenum's native oxide)", "note": "SiMe₂(NMe₂)₂ → SiC₆H₁₈N₂(H)*, with what it took from the face in brackets. A path with no barrier was found. No value is given, since a reaction is crossed far faster than any lasts, so that the rate would rest on what happens next. In r²SCAN+rVV10 both the bound molecule and the face have gained spin, so an electron has probably moved between them, and the binding includes that. The bound molecule is an ion, with a Bader charge of +1.0 e and no bond to the face. D3's coefficients for Mo switch near these structures, by a step of about 0.17 eV for each such atom, so HSE06-D3(BJ)'s values are less sure."}, {"member": "amorphous SiO₂ with 4.1 OH per nm²", "note": "O–H* + SiMe₂(NMe₂)₂ → O–SiMe₂(NMe₂)* + HNMe₂. In r²SCAN+rVV10 that rate is 10^1.3 s⁻¹.", "r²SCAN+rVV10": 1.22, "rev-vdW-DF2": 1.33, "optB88-vdW": 1.03, "HSE06-D3(BJ)": 1.33, "ωB97M-V": 1.16}, {"member": "amorphous Si₃N₄ with 4.3 NH₂ and 4.3 NH per nm²", "note": "N–H* + SiMe₂(NMe₂)₂ → N–SiMe₂(NMe₂)* + HNMe₂. In r²SCAN+rVV10 that rate is 10^-10.2 s⁻¹.", "r²SCAN+rVV10": 2.41, "rev-vdW-DF2": 2.45, "optB88-vdW": 2.24, "HSE06-D3(BJ)": 2.34, "ωB97M-V": 2.36}, {"member": "amorphous TiO₂ with 4.1 OH per nm²", "note": "O–H* + SiMe₂(NMe₂)₂ → O–SiMe₂(NMe₂)* + HNMe₂. Its saddle is very loose, or another motion's. In r²SCAN+rVV10 that rate is 10^2.8 s⁻¹.", "r²SCAN+rVV10": 1.06, "rev-vdW-DF2": 1.28, "optB88-vdW": 0.99, "HSE06-D3(BJ)": 1.0}, {"member": "amorphous WO₃ with 4.1 OH per nm² (a model of tungsten's native oxide)", "note": "O–H* + SiMe₂(NMe₂)₂ → O–SiMe₂(NMe₂)* + HNMe₂, with further changes of bonds. Another proposed path, which might be lower, came to nothing in DFT. Its saddle is very loose, or another motion's. Bonds other than its own changed too, and the energies include that. In r²SCAN+rVV10 that rate is 10^4.3 s⁻¹. D3's coefficients for W switch near these structures, by a step of about 0.13 eV for each such atom, so HSE06-D3(BJ)'s values are less sure.", "r²SCAN+rVV10": 0.91, "rev-vdW-DF2": 0.91, "optB88-vdW": 0.91, "HSE06-D3(BJ)": 0.91}, {"member": "bare C54-TiSi₂(001)", "note": "SiMe₂(NMe₂)₂ → SiMe₂(NMe₂)* + NMe₂*, with further changes of bonds. Another proposed path, which might be lower, came to nothing in DFT. Bonds other than its own changed too, and the energies include that. No value is given, since a reaction is crossed far faster than any lasts, so that the rate would rest on what happens next."}, {"member": "bare Co(0001)", "note": "SiMe₂(NMe₂)₂ → C₆H₁₇N₂Si* + H*, by C–H scission. In r²SCAN+rVV10 that rate is 10^3.9 s⁻¹. By r²SCAN+rVV10 at 250 °C its H could return within a second, so its rate holds only if that H is carried off. The bound molecule comes within 2.8 Å of its periodic image, so its energy includes that contact.", "r²SCAN+rVV10": 0.95, "rev-vdW-DF2": 1.16, "optB88-vdW": 1.15}, {"member": "bare Cu(111)", "note": "SiMe₂(NMe₂)₂ → C₆H₁₇N₂Si* + H*, by C–H scission. In r²SCAN+rVV10 that rate is 10^0.5 s⁻¹. By r²SCAN+rVV10 at 250 °C its H could return within a second, so its rate holds only if that H is carried off.", "r²SCAN+rVV10": 1.3, "rev-vdW-DF2": 1.52, "optB88-vdW": 1.41}, {"member": "bare Mo(110)", "note": "SiMe₂(NMe₂)₂ → C₆H₁₇N₂Si* + H*, by C–H scission. In r²SCAN+rVV10 that rate is 10^4.3 s⁻¹. The bound molecule comes within 3.0 Å of its periodic image, so its energy includes that contact.", "r²SCAN+rVV10": 0.91, "rev-vdW-DF2": 0.91, "optB88-vdW": 0.91}, {"member": "bare Pt(111)", "note": "SiMe₂(NMe₂)₂ → C₆H₁₇N₂Si* + H*, by C–H scission. In r²SCAN+rVV10 that rate is 10^4.3 s⁻¹. By r²SCAN+rVV10 at 250 °C its H could return within a second, so its rate holds only if that H is carried off.", "r²SCAN+rVV10": 0.91, "rev-vdW-DF2": 0.92, "optB88-vdW": 0.92}, {"member": "bare Ru(0001)", "note": "SiMe₂(NMe₂)₂ → C₆H₁₇N₂Si* + H*, by C–H scission. In r²SCAN+rVV10 that rate is 10^4.3 s⁻¹.", "r²SCAN+rVV10": 0.91, "rev-vdW-DF2": 0.91, "optB88-vdW": 0.91}, {"member": "bare TiN(100)", "note": "SiMe₂(NMe₂)₂ → SiMe₂(NMe₂)* + NMe₂*. In r²SCAN+rVV10 that rate is 10^-1.8 s⁻¹.", "r²SCAN+rVV10": 1.54, "rev-vdW-DF2": 1.84, "optB88-vdW": 1.62}, {"member": "bare W(110)", "note": "SiMe₂(NMe₂)₂ → C₆H₁₇N₂Si* + H*, by C–H scission. In r²SCAN+rVV10 that rate is 10^4.3 s⁻¹.", "r²SCAN+rVV10": 0.91, "rev-vdW-DF2": 0.91, "optB88-vdW": 0.91}, {"member": "hydroxylated monoclinic ZrO₂(-111), with 4.5 bridging OH per nm²", "note": "O–H* + SiMe₂(NMe₂)₂ → O–SiMe₂(NMe₂)* + HNMe₂. In r²SCAN+rVV10 that rate is 10^0.7 s⁻¹. The face has rearranged under the bound molecule, in that 1 of its Zr–O bonds parted. The binding includes that, and no barrier to it was searched for.", "r²SCAN+rVV10": 1.28, "rev-vdW-DF2": 1.4, "optB88-vdW": 1.12, "HSE06-D3(BJ)": 1.14, "ωB97M-V": 1.24}, {"member": "methylated amorphous SiO₂ (a model of SiOCH), with 2.8 Si–CH₃ and 1.4 OH per nm²", "note": "O–H* + SiMe₂(NMe₂)₂ → O–SiMe₂(NMe₂)* + HNMe₂. In r²SCAN+rVV10 that rate is 10^-1.2 s⁻¹.", "r²SCAN+rVV10": 1.47, "rev-vdW-DF2": 1.52, "optB88-vdW": 1.25, "HSE06-D3(BJ)": 1.48, "ωB97M-V": 1.41}, {"member": "wurtzite CoO(0001) with 5.7 bridging OH per nm² (a model of cobalt's native oxide)", "note": "SiMe₂(NMe₂)₂ → SiMe₂(NMe₂)* + NMe₂*. In r²SCAN+rVV10 that rate is 10^-1.8 s⁻¹. By r²SCAN+rVV10 at 250 °C its product mostly falls back, so its rate rests on the assumed further step, and would be higher if that is quicker. The face has rearranged under the bound molecule, in that 2 of its Co–O bonds parted. The binding includes that, and no barrier to it was searched for. On the cobalt oxide, rev-vdW-DF2 and optB88-vdW nearly close the slab's gap (to 0.1 and 0.2 eV, against 0.9 in r²SCAN+rVV10 and 2.6 in HSE06-D3(BJ)), so their values there deserve less trust. For two layers' loss by heat they put the products 0.4 to 1.1 eV (18 to 36%) below r²SCAN+rVV10's, where HSE06-D3(BJ) put them 0.3 eV above.", "r²SCAN+rVV10": 1.54, "rev-vdW-DF2": 1.73, "optB88-vdW": 1.5, "HSE06-D3(BJ)": 1.71}, {"member": "β-Si₃N₄(0001) with 6.0 OH and 6.0 NH per nm²", "note": "O–H* + SiMe₂(NMe₂)₂ → O–SiMe₂(NMe₂)* + HNMe₂. Another proposed path, which might be lower, came to nothing in DFT. In r²SCAN+rVV10 that rate is 10^-2.0 s⁻¹.", "r²SCAN+rVV10": 1.56, "rev-vdW-DF2": 1.68, "optB88-vdW": 1.43, "HSE06-D3(BJ)": 1.57, "ωB97M-V": 1.49}]}]}